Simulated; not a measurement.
{"formula": "ScRuPdAl", "space_group": "P4mm", "property": "electric field gradients and quadrupole couplings", "method": {"name": "r²SCAN", "program": "our DFT code", "known_error": "In our tests on 74 crystals, 83 quadrupole couplings of various elements lay typically 10% from the measured ones, and within 25% four times in five, though small ones can be far off."}, "notes": ["The gradients are for atoms at rest. Vzz is the tensor's principal value of largest size. A coupling is the size of eQVzz/h, for the isotope's tabulated quadrupole moment Q (Stone, IAEA, INDC(NDS)-0833, 2021).", "The gradient at Pd is what is left of large parts that cancel. In our repeats of gradients over 0.3 × 10²¹ V/m² that passed our other checks, our DFT code's and VASP's sizes differed by over a quarter at 3 of 36 sites of Pd and 12 of 55 of Pt."], "caution": "Some of these results are doubtful; see the notes after them.", "structure": {"cell": {"a": 3.155, "c": 6.165}, "sites": [["Sc", "1a", 0, 0, 0], ["Ru", "1b", 0.5, 0.5, 0.2549], ["Pd", "1b", 0.5, 0.5, 0.7191], ["Al", "1a", 0, 0, 0.4714]], "relaxed_in": "r²SCAN", "starting_structure": "a calculated one from the Open Quantum Materials Database"}, "values": {"sites": {"Sc": {"Vzz_1e21_V_per_m2": 1.03, "asymmetry": 0.0, "isotope": "45Sc", "quadrupole_coupling_size_MHz": 5.5, "highest_NQR_line_MHz": 1.18}, "Ru": {"Vzz_1e21_V_per_m2": 2.68, "asymmetry": 0.0, "isotope": "101Ru", "quadrupole_coupling_size_MHz": 29.9, "highest_NQR_line_MHz": 8.96}, "Pd": {"Vzz_1e21_V_per_m2": -6.54, "asymmetry": 0.0, "isotope": "105Pd", "quadrupole_coupling_size_MHz": 104, "highest_NQR_line_MHz": 31.3}, "Al": {"Vzz_1e21_V_per_m2": -0.23, "asymmetry": 0.0, "Vzz_axis": "along c (towards a neighbouring Sc)", "isotope": "27Al", "quadrupole_coupling_size_MHz": 0.833, "highest_NQR_line_MHz": 0.25}}}, "ground_state": {"method": "r²SCAN", "program": "our DFT code", "energy_above_hull_meV_per_atom": 45, "magnetic_order": "none"}, "notes_on_the_results": {"notes": ["By Löwdin's projections, Al's p orbital along the axis of Vzz holds 0.81 electrons, and the two across it 0.74 each on average. These counts move charge from anions to cations, so they compare only between sites with like neighbours, and to about 0.03 electron. In our tests an imbalance of under 0.2 electron followed the gradient poorly.", "At Sc, Ru and Pd, a coarser mesh of k-points may change the gradient by up to a quarter, or by 0.04 × 10²¹ V/m² where it is small.", "The remaining notes are on the crystal's structure and ground state.", "The crystal lies 45 meV per atom above another structure of this formula, one from our own calculations in space group P4/nmm."]}, "run_times": {"this_property": ["Our DFT code, r²SCAN single point with electric field gradients (4 atoms, 16,250 k-points): 25 s on 16 vCPUs (Intel Xeon).", "Our DFT code, r²SCAN single point with electric field gradients (4 atoms, 6,084 k-points): 57 s on 4 vCPUs (Intel Xeon).", "Our DFT code, r²SCAN single point (4 atoms, 3,388 k-points): 38 s on 4 vCPUs (Intel Xeon).", "Together these used 13 vCPU-minutes."]}}